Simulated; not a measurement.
{"formula": "Mo", "space_group": "Im-3m", "property": "the elastic constants, and the bulk, shear and Young's moduli", "method": {"name": "small strains, starting from the crystal as relaxed in r²SCAN", "program": "VASP 6.6.1", "run_in": "r²SCAN", "as_run": ["VASP strained the relaxed crystal, in r²SCAN."], "in_general": "The cell is strained slightly along each independent direction, its atoms are relaxed, and the elastic constants are read from the stresses, in the ground state's own method and magnetic order. The moduli are Hill's means for a dense polycrystal at 0 K. They say how a perfect crystal gives at first, and nothing of when it yields or breaks. Our DFT code, VASP or ABINIT gives the forces and stresses, and our own scripts fit the constants to them. Outside our DFT code they also relax the atoms, and they correct VASP's stress for its cutoff."}, "notes": ["VASP strained the relaxed crystal, in r²SCAN."], "values": {"bulk_modulus_in_GPa": 274, "shear_modulus_in_GPa": 126, "Young's_modulus_in_GPa": 327}, "structure": {"cell": {"a": 3.151}, "sites": [["Mo", "2a", 0, 0, 0]], "relaxed_in": "r²SCAN", "starting_structure": "a measured one from the Crystallography Open Database"}, "notes_on_the_results": {"notes": ["Elastic constants in GPa (atoms relaxed under strains of about 2%): C₁₁ = 491, C₁₂ = 165, C₄₄ = 105.", "A polycrystal, by Hill's mean: bulk modulus 274 GPa, shear modulus 126 GPa, Young's modulus 327 GPa, Poisson's ratio 0.30."]}, "run_times": {"this_calculation": ["The learned potential PET-OMat, finite-difference Hessian to precondition DFT's relaxation, 2 runs (1 atom): 1 s each on 4 vCPUs (Intel Xeon).", "VASP, r²SCAN relaxation in a fixed cell for the elastic constants, 2 runs (1 atom, 30×30×30 k-mesh, 1 step): 2.4 to 3.4 min each on 16 vCPUs.", "Together these used 93 vCPU-minutes."]}}